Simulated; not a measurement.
{"formula": "Sc2NiSi2", "space_group": "P4/mbm", "property": "band gap", "method": {"name": "HSE06, without phonons or spin–orbit coupling", "program": "dft", "known_error": "In our tests HSE06 closed several narrow gaps, of up to 0.3 eV, and an optical one of 0.75 eV. A zero can also be false where the real crystal has a lower symmetry."}, "caution": "The crystal's structure or ground state is in some doubt; see the notes after the results.", "structure": {"cell": {"a": 6.126, "c": 4.23}, "sites": [["Sc", "4g", 0.1706, 0.6706, 0], ["Ni", "2b", 0, 0, 0.5], ["Si", "4h", 0.3596, 0.8596, 0.5]], "relaxed_in": "r²SCAN", "starting_structure": "a calculated one from the Alexandria database"}, "values": {"band_gap_eV": 0.0}, "ground_state": {"method": "r²SCAN", "program": "dft", "energy_above_hull_meV_per_atom": 82, "band_gap_eV": 0.0, "magnetic_order": "none"}, "notes_on_the_results": {"notes": ["The remaining notes are on the crystal's structure and ground state.", "Another structure of this formula, one built by analogy with a form of Sc₂FeSi₂, in space group C2/m, lies 78 meV per atom below the crystal."]}, "run_times": {"this_property": ["HSE06 single point with band energies (10 atoms, 175 k-points, bands at 11 k-points): 30 s on 16 vCPUs (AMD EPYC)."]}}